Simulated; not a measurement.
{"series": "Gases splitting across Hf–O in amorphous HfAl₂O₅", "what_changes": "the gas", "about": "These values are gathered from the members' own records, and the series may have further members that aren't given here. A pair of members is compared in the methods that have both. The methods disagree on it if two put it in opposite orders, each by more than any stated margin, and it's otherwise too close to tell if one is within that margin. Signs are counted likewise. A percentage is null where the mean size is within the margin. Agreement between methods doesn't show that they're right.", "quantities": [{"quantity": "the lowest top over the free gas, in eV", "methods_and_checks": ["Plane-wave PAW DFT in VASP 6.6.1, at Γ, in periodic amorphous cells with no surface, which a learned potential quenched or annealed and DFT relaxed. The learned potential PET-MAD searched the bonds, and r²SCAN+rVV10 repeated a few. The other methods are single points at its structures. A molecule H–Y splits across a bond M–X, to give M–Y and X–H. It reacts, with no second one to help it, and energies have no zero-point term. A top is a path's highest saddle, and its barrier counts from the lowest minimum found before it, inside the film. A lowest value is among the few bonds that DFT repeated, and a typical one is a mean over about three near the potential's median. Energies over the free gas include the strain of making room in a cell of fixed volume, which a surface would spare, and which can outweigh the bonds' own energies in a dense film or for a large molecule. At a metal, Y usually ends among several cations, of which M is only one and needn't be the nearest, so a film's different bonds can give much the same products. In a silicate X may have no second Si, so that the reaction there cuts no bridge between two Si. These reactions missed our thin check against measurements: the lowest energies of reaction were about 1.1 eV (530%) too low, the measured ones lay between our lowest and typical ones, and one of three orders was wrong. In small molecules all four functionals put such tops about 0.2 eV (15%) under CCSD(T)'s, so their agreement doesn't bound the error. A typical value is also unsure by about 0.2 eV (11 to 27%), from the choice of bonds. In films with a metal, a harder search moved values by up to 0.4 eV (about half their size), and a large molecule's typical ones by far more."], "members": [{"member": "H₂", "note": "M and X stay bonded.", "r²SCAN+rVV10": 1.3, "r²SCAN": 1.43, "rev-vdW-DF2": 1.34, "PBE0-D3(BJ)": 1.19}, {"member": "NH₃", "note": "Of the 6 bonds studied, the molecule splits at another bond first at 1. The path's own end is only 0.17 eV under its top, so the way on to the products' lowest form may pass higher.", "r²SCAN+rVV10": -0.13, "r²SCAN": 0.24, "rev-vdW-DF2": 0.03, "PBE0-D3(BJ)": -0.06}, {"member": "H₂O", "note": "Of the 5 bonds studied, the molecule falls apart from a start with the bond already open at 2 and falls apart with no barrier once it's put there at 1. The lowest start from which it falls apart lies about 1.3 eV under the free gas, in r²SCAN+rVV10. By the potential, the molecule splits at another bond first at 4 of 24 random bonds, so it may have easier ways to react."}, {"member": "HF", "note": "Of the 6 bonds studied, the molecule falls apart from a start with the bond already open at 2, splits at another bond first at 1 and falls apart with no barrier once it's put there at 3. The lowest start from which it falls apart lies about 0.1 eV under the free gas, in r²SCAN+rVV10. By the potential, the molecule splits at another bond first at 6 of 24 random bonds, so it may have easier ways to react."}, {"member": "HCl", "note": "Of the 5 bonds studied, the molecule falls apart from a start with the bond already open at 3 and falls apart with no barrier once it's put there at 2. The lowest start from which it falls apart lies about 0.4 eV over the free gas, in r²SCAN+rVV10. By the potential, the molecule splits at another bond first at 9 of 24 random bonds, so it may have easier ways to react."}, {"member": "HBr", "note": "Of the 5 bonds studied, the molecule falls apart with no barrier once it's put there at 2, falls apart from a start with the bond already open at 2 and splits at another bond first at 1. The lowest start from which it falls apart lies about 1.1 eV over the free gas, in r²SCAN+rVV10. By the potential, the molecule splits at another bond first at 9 of 24 random bonds, so it may have easier ways to react."}], "agreement": {"margin": 0.1, "all methods": {"on_each_member's_sign": {"agree": 1, "disagree": 1}, "on_each_pair's_order": {"agree": 1, "disagree": 0}}, "r²SCAN against r²SCAN+rVV10": {"on_each_member's_sign": {"agree": 1, "disagree": 1}, "on_each_pair's_order": {"agree": 1, "disagree": 0}, "mean_difference": 0.25, "mean_absolute_difference_as_percent_of_the_mean_size": 35.0, "mean_absolute_difference_in_changes_between_members_as_percent_of_their_mean_size": 16.8}, "rev-vdW-DF2 against r²SCAN+rVV10": {"on_each_member's_sign": {"agree": 1, "disagree": 0, "too_close_to_tell": 1}, "on_each_pair's_order": {"agree": 1, "disagree": 0}, "mean_difference": 0.1, "mean_absolute_difference_as_percent_of_the_mean_size": 14.0, "mean_absolute_difference_in_changes_between_members_as_percent_of_their_mean_size": 8.4}, "PBE0-D3(BJ) against r²SCAN+rVV10": {"on_each_member's_sign": {"agree": 1, "disagree": 0, "too_close_to_tell": 1}, "on_each_pair's_order": {"agree": 1, "disagree": 0}, "mean_difference": -0.02, "mean_absolute_difference_as_percent_of_the_mean_size": 12.6, "mean_absolute_difference_in_changes_between_members_as_percent_of_their_mean_size": 12.6}}}, {"quantity": "the barrier at the bond with the lowest top, in eV", "methods_and_checks": ["Plane-wave PAW DFT in VASP 6.6.1, at Γ, in periodic amorphous cells with no surface, which a learned potential quenched or annealed and DFT relaxed. The learned potential PET-MAD searched the bonds, and r²SCAN+rVV10 repeated a few. The other methods are single points at its structures. A molecule H–Y splits across a bond M–X, to give M–Y and X–H. It reacts, with no second one to help it, and energies have no zero-point term. A top is a path's highest saddle, and its barrier counts from the lowest minimum found before it, inside the film. A lowest value is among the few bonds that DFT repeated, and a typical one is a mean over about three near the potential's median. Energies over the free gas include the strain of making room in a cell of fixed volume, which a surface would spare, and which can outweigh the bonds' own energies in a dense film or for a large molecule. At a metal, Y usually ends among several cations, of which M is only one and needn't be the nearest, so a film's different bonds can give much the same products. In a silicate X may have no second Si, so that the reaction there cuts no bridge between two Si. These reactions missed our thin check against measurements: the lowest energies of reaction were about 1.1 eV (530%) too low, the measured ones lay between our lowest and typical ones, and one of three orders was wrong. In small molecules all four functionals put such tops about 0.2 eV (15%) under CCSD(T)'s, so their agreement doesn't bound the error. A typical value is also unsure by about 0.2 eV (11 to 27%), from the choice of bonds. In films with a metal, a harder search moved values by up to 0.4 eV (about half their size), and a large molecule's typical ones by far more."], "members": [{"member": "H₂", "note": "M and X stay bonded.", "r²SCAN+rVV10": 0.53, "r²SCAN": 0.54, "rev-vdW-DF2": 0.41, "PBE0-D3(BJ)": 0.54}, {"member": "NH₃", "note": "Of the 6 bonds studied, the molecule splits at another bond first at 1. The path's own end is only 0.17 eV under its top, so the way on to the products' lowest form may pass higher.", "r²SCAN+rVV10": 0.47, "r²SCAN": 0.47, "rev-vdW-DF2": 0.48, "PBE0-D3(BJ)": 0.48}, {"member": "H₂O", "note": "Of the 5 bonds studied, the molecule falls apart from a start with the bond already open at 2 and falls apart with no barrier once it's put there at 1. By the potential, the molecule splits at another bond first at 4 of 24 random bonds, so it may have easier ways to react."}, {"member": "HF", "note": "Of the 6 bonds studied, the molecule falls apart from a start with the bond already open at 2, splits at another bond first at 1 and falls apart with no barrier once it's put there at 3. By the potential, the molecule splits at another bond first at 6 of 24 random bonds, so it may have easier ways to react."}, {"member": "HCl", "note": "Of the 5 bonds studied, the molecule falls apart from a start with the bond already open at 3 and falls apart with no barrier once it's put there at 2. By the potential, the molecule splits at another bond first at 9 of 24 random bonds, so it may have easier ways to react."}, {"member": "HBr", "note": "Of the 5 bonds studied, the molecule falls apart with no barrier once it's put there at 2, falls apart from a start with the bond already open at 2 and splits at another bond first at 1. By the potential, the molecule splits at another bond first at 9 of 24 random bonds, so it may have easier ways to react."}], "agreement": {"margin": 0.1, "all methods": {"on_each_member's_sign": {"agree": 2, "disagree": 0}, "on_each_pair's_order": {"agree": 0, "disagree": 0, "too_close_to_tell": 1}}, "r²SCAN against r²SCAN+rVV10": {"on_each_member's_sign": {"agree": 2, "disagree": 0}, "on_each_pair's_order": {"agree": 0, "disagree": 0, "too_close_to_tell": 1}, "mean_difference": 0.005, "mean_absolute_difference_as_percent_of_the_mean_size": 1.0, "mean_absolute_difference_in_changes_between_members_as_percent_of_their_mean_size": null}, "rev-vdW-DF2 against r²SCAN+rVV10": {"on_each_member's_sign": {"agree": 2, "disagree": 0}, "on_each_pair's_order": {"agree": 0, "disagree": 0, "too_close_to_tell": 1}, "mean_difference": -0.055, "mean_absolute_difference_as_percent_of_the_mean_size": 13.0, "mean_absolute_difference_in_changes_between_members_as_percent_of_their_mean_size": null}, "PBE0-D3(BJ) against r²SCAN+rVV10": {"on_each_member's_sign": {"agree": 2, "disagree": 0}, "on_each_pair's_order": {"agree": 0, "disagree": 0, "too_close_to_tell": 1}, "mean_difference": 0.01, "mean_absolute_difference_as_percent_of_the_mean_size": 2.0, "mean_absolute_difference_in_changes_between_members_as_percent_of_their_mean_size": null}}}, {"quantity": "the lowest energy of reaction, in eV", "methods_and_checks": ["Plane-wave PAW DFT in VASP 6.6.1, at Γ, in periodic amorphous cells with no surface, which a learned potential quenched or annealed and DFT relaxed. The learned potential PET-MAD searched the bonds, and r²SCAN+rVV10 repeated a few. The other methods are single points at its structures. A molecule H–Y splits across a bond M–X, to give M–Y and X–H. It reacts, with no second one to help it, and energies have no zero-point term. A top is a path's highest saddle, and its barrier counts from the lowest minimum found before it, inside the film. A lowest value is among the few bonds that DFT repeated, and a typical one is a mean over about three near the potential's median. Energies over the free gas include the strain of making room in a cell of fixed volume, which a surface would spare, and which can outweigh the bonds' own energies in a dense film or for a large molecule. At a metal, Y usually ends among several cations, of which M is only one and needn't be the nearest, so a film's different bonds can give much the same products. In a silicate X may have no second Si, so that the reaction there cuts no bridge between two Si. These reactions missed our thin check against measurements: the lowest energies of reaction were about 1.1 eV (530%) too low, the measured ones lay between our lowest and typical ones, and one of three orders was wrong. In small molecules all four functionals put such tops about 0.2 eV (15%) under CCSD(T)'s, so their agreement doesn't bound the error. A typical value is also unsure by about 0.2 eV (11 to 27%), from the choice of bonds. In films with a metal, a harder search moved values by up to 0.4 eV (about half their size), and a large molecule's typical ones by far more."], "members": [{"member": "H₂", "note": "M and X stay bonded.", "r²SCAN+rVV10": 0.52, "r²SCAN": 0.64, "rev-vdW-DF2": 0.74, "PBE0-D3(BJ)": 0.25}, {"member": "NH₃", "r²SCAN+rVV10": -0.54, "r²SCAN": -0.2, "rev-vdW-DF2": -0.24, "PBE0-D3(BJ)": -0.58}, {"member": "H₂O", "r²SCAN+rVV10": -1.5, "r²SCAN": -1.2, "rev-vdW-DF2": -1.27, "PBE0-D3(BJ)": -1.35}, {"member": "HF", "note": "M and X stay bonded.", "r²SCAN+rVV10": -1.45, "r²SCAN": -1.25, "rev-vdW-DF2": -1.03, "PBE0-D3(BJ)": -1.33}, {"member": "HCl", "r²SCAN+rVV10": -0.77, "r²SCAN": -0.36, "rev-vdW-DF2": -0.58, "PBE0-D3(BJ)": -0.79}, {"member": "HBr", "note": "A rearrangement of the film's own is taken out of it.", "r²SCAN+rVV10": 0.01, "r²SCAN": 0.49, "rev-vdW-DF2": 0.18, "PBE0-D3(BJ)": -0.13}], "agreement": {"margin": 0.1, "all methods": {"on_each_member's_sign": {"agree": 5, "disagree": 1}, "on_each_pair's_order": {"agree": 14, "disagree": 0, "too_close_to_tell": 1}}, "r²SCAN against r²SCAN+rVV10": {"on_each_member's_sign": {"agree": 5, "disagree": 0, "too_close_to_tell": 1}, "on_each_pair's_order": {"agree": 14, "disagree": 0, "too_close_to_tell": 1}, "mean_difference": 0.308, "mean_absolute_difference_as_percent_of_the_mean_size": 38.6, "mean_absolute_difference_in_changes_between_members_as_percent_of_their_mean_size": 16.8}, "rev-vdW-DF2 against r²SCAN+rVV10": {"on_each_member's_sign": {"agree": 5, "disagree": 0, "too_close_to_tell": 1}, "on_each_pair's_order": {"agree": 14, "disagree": 0, "too_close_to_tell": 1}, "mean_difference": 0.255, "mean_absolute_difference_as_percent_of_the_mean_size": 31.9, "mean_absolute_difference_in_changes_between_members_as_percent_of_their_mean_size": 10.8}, "PBE0-D3(BJ) against r²SCAN+rVV10": {"on_each_member's_sign": {"agree": 5, "disagree": 0, "too_close_to_tell": 1}, "on_each_pair's_order": {"agree": 14, "disagree": 0, "too_close_to_tell": 1}, "mean_difference": -0.0333, "mean_absolute_difference_as_percent_of_the_mean_size": 15.4, "mean_absolute_difference_in_changes_between_members_as_percent_of_their_mean_size": 19.7}}}, {"quantity": "a typical top over the free gas, in eV", "methods_and_checks": ["Plane-wave PAW DFT in VASP 6.6.1, at Γ, in periodic amorphous cells with no surface, which a learned potential quenched or annealed and DFT relaxed. The learned potential PET-MAD searched the bonds, and r²SCAN+rVV10 repeated a few. The other methods are single points at its structures. A molecule H–Y splits across a bond M–X, to give M–Y and X–H. It reacts, with no second one to help it, and energies have no zero-point term. A top is a path's highest saddle, and its barrier counts from the lowest minimum found before it, inside the film. A lowest value is among the few bonds that DFT repeated, and a typical one is a mean over about three near the potential's median. Energies over the free gas include the strain of making room in a cell of fixed volume, which a surface would spare, and which can outweigh the bonds' own energies in a dense film or for a large molecule. At a metal, Y usually ends among several cations, of which M is only one and needn't be the nearest, so a film's different bonds can give much the same products. In a silicate X may have no second Si, so that the reaction there cuts no bridge between two Si. These reactions missed our thin check against measurements: the lowest energies of reaction were about 1.1 eV (530%) too low, the measured ones lay between our lowest and typical ones, and one of three orders was wrong. In small molecules all four functionals put such tops about 0.2 eV (15%) under CCSD(T)'s, so their agreement doesn't bound the error. A typical value is also unsure by about 0.2 eV (11 to 27%), from the choice of bonds. In films with a metal, a harder search moved values by up to 0.4 eV (about half their size), and a large molecule's typical ones by far more."], "members": [{"member": "H₂", "note": "It's over 3 bonds. M and X stay bonded at 3 of them.", "r²SCAN+rVV10": 2.39, "r²SCAN": 2.5, "rev-vdW-DF2": 2.49, "PBE0-D3(BJ)": 2.23}, {"member": "NH₃", "note": "It's over 2 bonds. Of the 3 typical bonds studied, the molecule splits at another bond first at 1. M and X stay bonded at 2 of them.", "r²SCAN+rVV10": 2.41, "r²SCAN": 2.74, "rev-vdW-DF2": 2.64, "PBE0-D3(BJ)": 2.28}, {"member": "H₂O", "note": "Of the 3 typical bonds studied, the molecule falls apart from a start with the bond already open at 1 and falls apart with no barrier once it's put there at 1."}, {"member": "HF", "note": "Of the 3 typical bonds studied, the molecule falls apart from a start with the bond already open at 2 and falls apart with no barrier once it's put there at 1."}, {"member": "HCl", "note": "Of the 3 typical bonds studied, the molecule falls apart from a start with the bond already open at 2 and falls apart with no barrier once it's put there at 1."}, {"member": "HBr", "note": "Of the 3 typical bonds studied, the molecule falls apart with no barrier once it's put there at 1, falls apart from a start with the bond already open at 1 and splits at another bond first at 1."}], "agreement": {"margin": 0.1, "all methods": {"on_each_member's_sign": {"agree": 2, "disagree": 0}, "on_each_pair's_order": {"agree": 0, "disagree": 0, "too_close_to_tell": 1}}, "r²SCAN against r²SCAN+rVV10": {"on_each_member's_sign": {"agree": 2, "disagree": 0}, "on_each_pair's_order": {"agree": 0, "disagree": 0, "too_close_to_tell": 1}, "mean_difference": 0.22, "mean_absolute_difference_as_percent_of_the_mean_size": 9.2, "mean_absolute_difference_in_changes_between_members_as_percent_of_their_mean_size": null}, "rev-vdW-DF2 against r²SCAN+rVV10": {"on_each_member's_sign": {"agree": 2, "disagree": 0}, "on_each_pair's_order": {"agree": 0, "disagree": 0, "too_close_to_tell": 1}, "mean_difference": 0.165, "mean_absolute_difference_as_percent_of_the_mean_size": 6.9, "mean_absolute_difference_in_changes_between_members_as_percent_of_their_mean_size": null}, "PBE0-D3(BJ) against r²SCAN+rVV10": {"on_each_member's_sign": {"agree": 2, "disagree": 0}, "on_each_pair's_order": {"agree": 0, "disagree": 0, "too_close_to_tell": 1}, "mean_difference": -0.145, "mean_absolute_difference_as_percent_of_the_mean_size": 6.0, "mean_absolute_difference_in_changes_between_members_as_percent_of_their_mean_size": null}}}, {"quantity": "a typical energy of reaction, in eV", "methods_and_checks": ["Plane-wave PAW DFT in VASP 6.6.1, at Γ, in periodic amorphous cells with no surface, which a learned potential quenched or annealed and DFT relaxed. The learned potential PET-MAD searched the bonds, and r²SCAN+rVV10 repeated a few. The other methods are single points at its structures. A molecule H–Y splits across a bond M–X, to give M–Y and X–H. It reacts, with no second one to help it, and energies have no zero-point term. A top is a path's highest saddle, and its barrier counts from the lowest minimum found before it, inside the film. A lowest value is among the few bonds that DFT repeated, and a typical one is a mean over about three near the potential's median. Energies over the free gas include the strain of making room in a cell of fixed volume, which a surface would spare, and which can outweigh the bonds' own energies in a dense film or for a large molecule. At a metal, Y usually ends among several cations, of which M is only one and needn't be the nearest, so a film's different bonds can give much the same products. In a silicate X may have no second Si, so that the reaction there cuts no bridge between two Si. These reactions missed our thin check against measurements: the lowest energies of reaction were about 1.1 eV (530%) too low, the measured ones lay between our lowest and typical ones, and one of three orders was wrong. In small molecules all four functionals put such tops about 0.2 eV (15%) under CCSD(T)'s, so their agreement doesn't bound the error. A typical value is also unsure by about 0.2 eV (11 to 27%), from the choice of bonds. In films with a metal, a harder search moved values by up to 0.4 eV (about half their size), and a large molecule's typical ones by far more."], "members": [{"member": "H₂", "note": "It's over 3 bonds. M and X stay bonded at 3 of them.", "r²SCAN+rVV10": 1.93, "r²SCAN": 2.05, "rev-vdW-DF2": 2.04, "PBE0-D3(BJ)": 1.73}, {"member": "NH₃", "note": "It's over 3 bonds. M and X stay bonded at 3 of them.", "r²SCAN+rVV10": 1.74, "r²SCAN": 2.08, "rev-vdW-DF2": 1.97, "PBE0-D3(BJ)": 1.64}, {"member": "H₂O", "note": "It's over 3 bonds. The potential found a path of this reaction's own at only 9 of 24 random bonds. M and X stay bonded at 2 of them.", "r²SCAN+rVV10": 0.01, "r²SCAN": 0.3, "rev-vdW-DF2": 0.2, "PBE0-D3(BJ)": 0.12}, {"member": "HF", "note": "It's over 3 bonds. The potential found a path of this reaction's own at only 9 of 24 random bonds.", "r²SCAN+rVV10": -0.38, "r²SCAN": -0.17, "rev-vdW-DF2": 0.0, "PBE0-D3(BJ)": -0.24}, {"member": "HCl", "note": "It's over 3 bonds. The potential found a path of this reaction's own at only 12 of 24 random bonds. M and X stay bonded at 2 of them.", "r²SCAN+rVV10": 1.62, "r²SCAN": 2.0, "rev-vdW-DF2": 1.87, "PBE0-D3(BJ)": 1.45}, {"member": "HBr", "note": "It's over 3 bonds. The potential found a path of this reaction's own at only 12 of 24 random bonds. A rearrangement of the film's own is taken out of it. M and X stay bonded at 2 of them. A doubt at one of them: With the gas taken from the path's start, the film relaxes to a form 1.53 eV over its first, so energies over the bare film may be too high by as much.", "r²SCAN+rVV10": 2.84, "r²SCAN": 3.29, "rev-vdW-DF2": 2.99, "PBE0-D3(BJ)": 2.52}], "agreement": {"margin": 0.1, "all methods": {"on_each_member's_sign": {"agree": 4, "disagree": 0, "too_close_to_tell": 2}, "on_each_pair's_order": {"agree": 12, "disagree": 0, "too_close_to_tell": 3}}, "r²SCAN against r²SCAN+rVV10": {"on_each_member's_sign": {"agree": 5, "disagree": 0, "too_close_to_tell": 1}, "on_each_pair's_order": {"agree": 12, "disagree": 0, "too_close_to_tell": 3}, "mean_difference": 0.298, "mean_absolute_difference_as_percent_of_the_mean_size": 21.0, "mean_absolute_difference_in_changes_between_members_as_percent_of_their_mean_size": 10.1}, "rev-vdW-DF2 against r²SCAN+rVV10": {"on_each_member's_sign": {"agree": 4, "disagree": 0, "too_close_to_tell": 2}, "on_each_pair's_order": {"agree": 13, "disagree": 0, "too_close_to_tell": 2}, "mean_difference": 0.218, "mean_absolute_difference_as_percent_of_the_mean_size": 15.4, "mean_absolute_difference_in_changes_between_members_as_percent_of_their_mean_size": 7.7}, "PBE0-D3(BJ) against r²SCAN+rVV10": {"on_each_member's_sign": {"agree": 5, "disagree": 0, "too_close_to_tell": 1}, "on_each_pair's_order": {"agree": 14, "disagree": 0, "too_close_to_tell": 1}, "mean_difference": -0.09, "mean_absolute_difference_as_percent_of_the_mean_size": 12.2, "mean_absolute_difference_in_changes_between_members_as_percent_of_their_mean_size": 15.0}}}]}